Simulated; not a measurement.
{"material": "amorphous SiO₂/largely crystalline HfO₂ with an oxide layer of 75% U and 25% Al", "family": "dipole layers between amorphous silica and largely crystalline hafnia", "design": {"dopant": "U", "codopant": "Al", "share": 25}, "added_cations_1e14_per_cm2": {"Al": 1.81, "U": 5.44}, "method": "Learned potentials made this structure. NEP89 quenched the two films, and PET-MAD relaxed them, and then, with every mass set to 25 u, melted the middle of the stack at 5000 K, held it at 3200 K for 4.5 ps, cooled it to 1400 K in 9 ps and then to 100 K, and relaxed it. r²SCAN at 500 eV (PAW, Γ point, dipole correction) then relaxed it for up to 12 steps, towards 0.12 eV/Å. Atoms tagged 0 stayed where the potentials put them, and those tagged 2 moved as one body. The undoped stacks' and crystalline oxides' values were calculated beforehand in the DFT code, with the same PAW files. A threshold shift is the vacuum step of a blank, which is the same stack with a layer of HfO₂, less this stack's.", "check_against_measurements": "This method missed its check: for six elements, differences between mean shifts were 0.32 V off, where 0.25 was allowed and predicting no change gives 0.44. That supports a large change's direction, and not its size. The other quantities are unchecked. Measured with Al alone, in other stacks: +40 mV for each 10¹⁴/cm² (Suarez-Segovia et al., IEEE Electron Device Letters), and +0.12 V for 0.56 nm of its oxide (Zheng et al., IEEE Transactions on Electron Devices, 2022). No measured shift was compared for U.", "limits": "There is no silicon channel, gate metal or fixed charge, and the layer was put at the interface by hand. The potentials have no explicit long-range electrostatics. PET-MAD's energies favour large dipoles more than r²SCAN's do, so it probably exaggerates differences between layers. The slab's free faces can set its gap. The melt's height is fixed by an assumed volume for each oxide, which the added thickness mostly repeats.", "note": "This is one small glass. Its step scatters from glass to glass by 0.6 to 1.2 V, depending on the layer, so only the mean of many is a prediction. A state's shares are as the DFT code divides it among the atoms, and another division would give other shares.", "zero_of_the_shifts": "The blank only adds HfO₂ to HfO₂, which should shift nothing, yet its vacuum step lies 0.26 ± 0.05 V from that of the stack with no layer, for an unknown cause. So the zero of these shifts is unsure by about that much, and those from the blank were mostly more negative than the measured ones. This layer's mean shift is negative from the blank and positive from the stack with no layer, so the calculation doesn't show which way it moves a threshold.", "threshold_shift_of_all_cells_V": {"mean": -0.113, "standard_error": 0.063, "cells": 118, "mean_from_the_stack_with_no_layer": 0.161}, "r2SCAN": {"vacuum_step_hafnia_less_silica_eV": -1.493, "slab_gap_eV": 1.366, "highest_filled_state_shares": {"O": 0.85, "Si": 0.0, "Hf": 0.02, "U": 0.11, "Al": 0.01}, "lowest_empty_state_shares": {"O": 0.09, "Si": 0.0, "Hf": 0.0, "U": 0.9, "Al": 0.0}, "threshold_shift_V": 0.104, "largest_force_left_eV_per_angstrom": 0.918, "dopants": {"Al": {"effective_coordination_number": 4.87, "oxygen_bond_angstrom": 1.862, "share_of_its_oxygens_on_Si": 0.0, "share_of_its_oxygens_on_Hf": 0.89}, "U": {"effective_coordination_number": 4.34, "oxygen_bond_angstrom": 2.012, "share_of_its_oxygens_on_Si": 0.04, "share_of_its_oxygens_on_Hf": 0.74}}, "Si_O_Si_bridges": 47, "oxygens_on_one_Si": 2, "O_O_bonds": 0}, "structure_from_the_learned_potentials": {"cell_angstrom": [10.5, 10.5, 30.0], "elements": "O O O Si O O Si Si O O O O O O Si O O Si Si O O O Si O O Si Si Si Si O O O Si Si O O O O O O O O O Si O Si O O O O O O Si Si Si O Si O Si O Si O O Si O Si Si O O O O O O O Hf O O O Hf O O O Hf O O O O Hf Hf Hf O Hf Hf Hf O Hf Hf O Hf O Hf Hf O O O Hf Hf O O O O O Hf O O O Hf O O O Hf Hf O Hf O Hf Hf O O O O O O O O O Hf O O O O O O O U Al U U U O O O O O U O O O Al U O O O O O O O O O O O O O", "tags": "00101011101100111000011000001111010101111000110011001100011111110000110021212221121112122211212111211121221221111212221222212111111222112222121211111111111111111111111111111", "positions_angstrom": [[1.993, 1.491, 8.808], [4.124, 2.274, 7.411], [1.075, 6.763, 12.031], [9.264, 4.665, 5.887], [8.889, 9.725, 10.34], [5.684, 2.677, 5.38], [5.585, 10.231, 9.293], [3.663, 3.703, 11.177], [8.641, 2.336, 12.074], [8.797, 4.752, 7.441], [7.67, 8.021, 11.891], [0.936, 5.741, 9.621], [2.145, 7.383, 7.871], [10.11, 0.345, 8.563], [6.36, 4.961, 10.69], [10.252, 8.91, 12.351], [3.567, 3.533, 9.589], [0.971, 0.713, 7.801], [4.201, 2.12, 5.805], [4.209, 0.537, 5.443], [8.827, 8.846, 5.896], [3.571, 2.302, 11.93], [8.485, 0.178, 9.143], [0.707, 1.694, 6.518], [6.186, 9.282, 5.876], [2.077, 8.446, 6.638], [9.853, 7.606, 6.206], [4.667, 9.713, 6.264], [4.566, 1.67, 13.052], [5.008, 8.452, 12.019], [7.738, 4.732, 11.502], [6.611, 4.538, 9.134], [0.854, 7.152, 8.836], [8.927, 3.662, 11.217], [7.365, 2.613, 7.51], [5.148, 4.252, 11.458], [4.688, 10.034, 7.852], [4.402, 10.45, 10.422], [10.344, 4.361, 11.54], [0.788, 8.32, 9.954], [4.104, 0.12, 13.092], [10.065, 7.369, 7.833], [2.804, 2.816, 5.232], [7.881, 3.848, 8.428], [6.898, 0.782, 9.659], [7.661, 1.444, 13.019], [1.689, 9.894, 7.243], [1.978, 3.761, 7.509], [6.266, 6.711, 19.889], [5.952, 6.482, 10.651], [3.549, 8.567, 5.963], [7.71, 10.076, 7.9], [3.948, 9.668, 11.802], [1.067, 5.362, 11.212], [2.926, 2.761, 8.378], [8.186, 3.61, 5.214], [1.425, 3.113, 6.124], [6.225, 8.784, 9.692], [8.743, 9.258, 11.86], [8.088, 10.408, 12.729], [6.235, 7.973, 11.083], [9.179, 8.774, 15.474], [6.128, 1.757, 12.616], [1.048, 8.313, 11.551], [9.304, 6.249, 5.47], [7.235, 2.443, 5.888], [7.643, 9.903, 6.289], [7.726, 0.898, 5.598], [8.843, 3.266, 9.623], [2.465, 4.677, 11.61], [0.268, 4.088, 5.553], [0.856, 7.983, 5.655], [8.25, 4.861, 24.734], [9.032, 8.288, 21.072], [1.705, 3.108, 24.358], [2.577, 6.91, 16.554], [8.247, 1.362, 24.73], [0.234, 10.11, 22.972], [9.62, 8.359, 23.259], [1.688, 8.74, 20.315], [3.672, 7.403, 18.724], [0.232, 3.111, 22.971], [5.711, 8.167, 18.557], [4.293, 2.467, 14.408], [0.954, 6.504, 20.397], [2.957, 10.116, 22.775], [4.218, 10.054, 18.8], [1.706, 10.109, 24.36], [1.706, 6.608, 24.354], [6.957, 6.609, 24.362], [7.079, 1.504, 20.042], [5.733, 0.974, 18.658], [4.372, 8.361, 23.256], [3.102, 10.112, 20.59], [3.0, 8.361, 24.726], [10.459, 8.158, 19.479], [8.037, 6.349, 20.717], [7.275, 4.132, 18.868], [6.953, 3.108, 24.358], [3.313, 4.29, 16.401], [8.209, 10.288, 20.652], [8.214, 3.137, 20.557], [0.557, 1.36, 24.786], [2.746, 2.294, 18.373], [3.0, 4.858, 24.724], [9.62, 1.359, 23.259], [3.097, 8.915, 16.984], [5.809, 8.363, 24.786], [5.482, 3.108, 22.968], [9.305, 6.431, 19.159], [9.641, 0.928, 16.967], [4.138, 1.289, 21.141], [6.533, 4.138, 17.025], [2.959, 6.611, 22.77], [5.455, 2.435, 17.156], [5.484, 6.611, 22.972], [4.367, 1.358, 23.258], [0.559, 4.862, 24.784], [6.873, 0.17, 17.327], [8.208, 10.11, 22.775], [6.955, 10.109, 24.358], [9.618, 4.86, 23.259], [8.25, 8.359, 24.732], [8.178, 0.047, 15.881], [0.559, 8.357, 24.785], [2.924, 6.815, 20.538], [0.291, 4.924, 19.34], [7.843, 1.521, 14.611], [2.428, 5.077, 18.963], [9.898, 2.961, 19.052], [4.94, 8.402, 16.685], [8.207, 6.609, 22.776], [0.234, 6.609, 22.964], [5.808, 4.859, 24.783], [9.3, 1.436, 21.206], [6.888, 4.65, 21.176], [4.371, 4.859, 23.254], [5.806, 1.359, 24.785], [2.953, 3.105, 22.771], [2.999, 1.361, 24.734], [4.153, 5.119, 20.991], [8.204, 3.113, 22.774], [0.228, 5.008, 17.256], [5.486, 10.11, 22.966], [10.211, 4.013, 15.67], [5.706, 4.908, 19.8], [3.106, 3.135, 20.302], [3.317, 2.374, 16.288], [0.49, 1.218, 18.43], [1.361, 3.661, 20.717], [1.629, 1.058, 20.2], [9.086, 6.17, 15.447], [4.919, 3.109, 19.644], [9.646, 10.044, 19.286], [7.406, 7.416, 15.463], [7.356, 7.664, 17.482], [4.124, 8.387, 21.174], [9.454, 4.776, 21.076], [3.421, 5.746, 17.61], [0.585, 7.337, 15.638], [6.593, 9.563, 19.72], [10.123, 3.207, 14.081], [1.166, 2.444, 16.38], [2.423, 9.107, 11.807], [8.332, 3.632, 16.366], [1.566, 10.203, 17.921], [6.778, 9.157, 14.958], [5.104, 5.299, 18.072], [3.485, 0.474, 16.251], [0.988, 5.731, 14.668], [1.743, 8.933, 15.395], [6.427, 5.678, 15.621], [0.309, 7.937, 17.525]]}, "structure_after_r2SCAN": {"cell_angstrom": [10.5, 10.5, 30.0], "elements": "O O O Si O O Si Si O O O O O O Si O O Si Si O O O Si O O Si Si Si Si O O O Si Si O O O O O O O O O Si O Si O O O O O O Si Si Si O Si O Si O Si O O Si O Si Si O O O O O O O Hf O O O Hf O O O Hf O O O O Hf Hf Hf O Hf Hf Hf O Hf Hf O Hf O Hf Hf O O O Hf Hf O O O O O Hf O O O Hf O O O Hf Hf O Hf O Hf Hf O O O O O O O O O Hf O O O O O O O U Al U U U O O O O O U O O O Al U O O O O O O O O O O O O O", "tags": "00101011101100111000011000001111010101111000110011001100011111110000110021212221121112122211212111211121221221111212221222212111111222112222121211111111111111111111111111111", "positions_angstrom": [[1.993, 1.491, 8.808], [4.124, 2.274, 7.411], [1.025, 6.75, 12.015], [9.264, 4.665, 5.887], [8.877, 10.066, 10.495], [5.684, 2.677, 5.38], [5.547, 10.282, 9.298], [3.746, 3.736, 11.208], [8.663, 2.391, 12.155], [8.797, 4.752, 7.441], [7.705, 8.233, 11.9], [0.957, 5.74, 9.607], [2.145, 7.383, 7.871], [10.11, 0.345, 8.563], [6.447, 5.044, 10.684], [10.29, 8.975, 12.379], [3.578, 3.452, 9.637], [0.971, 0.713, 7.801], [4.201, 2.12, 5.805], [4.209, 0.537, 5.443], [8.827, 8.846, 5.896], [3.686, 2.417, 12.098], [8.449, 0.269, 9.135], [0.707, 1.694, 6.518], [6.186, 9.282, 5.876], [2.077, 8.446, 6.638], [9.853, 7.606, 6.206], [4.667, 9.713, 6.264], [4.576, 1.735, 13.278], [5.05, 8.548, 12.069], [7.84, 4.802, 11.462], [6.646, 4.601, 9.126], [0.854, 7.152, 8.836], [8.971, 3.665, 11.225], [7.365, 2.613, 7.51], [5.232, 4.308, 11.417], [4.688, 10.034, 7.852], [4.365, 10.486, 10.443], [10.443, 4.275, 11.49], [0.788, 8.322, 9.965], [4.09, 0.184, 13.144], [10.065, 7.369, 7.833], [2.804, 2.816, 5.232], [7.881, 3.848, 8.428], [6.831, 0.855, 9.593], [7.778, 1.562, 13.24], [1.689, 9.894, 7.243], [1.978, 3.761, 7.509], [6.034, 7.132, 20.355], [6.065, 6.57, 10.719], [3.549, 8.567, 5.963], [7.71, 10.076, 7.9], [3.947, 9.729, 11.847], [1.112, 5.351, 11.192], [2.926, 2.761, 8.378], [8.186, 3.61, 5.214], [1.425, 3.113, 6.124], [6.226, 8.86, 9.716], [8.785, 9.447, 11.964], [8.228, 10.51, 13.022], [6.276, 8.08, 11.121], [8.988, 9.415, 16.242], [6.19, 1.77, 12.995], [1.052, 8.311, 11.564], [9.304, 6.249, 5.47], [7.235, 2.443, 5.888], [7.643, 9.903, 6.289], [7.726, 0.898, 5.598], [8.815, 3.212, 9.635], [2.55, 4.748, 11.588], [0.268, 4.088, 5.553], [0.856, 7.983, 5.655], [8.076, 5.253, 25.058], [8.809, 8.703, 21.395], [1.532, 3.5, 24.682], [2.464, 7.405, 16.761], [8.074, 1.753, 25.054], [0.061, 10.501, 23.297], [9.447, 8.75, 23.584], [1.395, 9.048, 21.134], [3.242, 7.978, 19.116], [0.059, 3.502, 23.295], [5.316, 8.603, 19.181], [4.213, 2.465, 14.66], [0.706, 6.847, 20.746], [2.784, 10.508, 23.099], [4.072, 10.533, 19.133], [1.533, 10.501, 24.685], [1.533, 6.999, 24.678], [6.784, 7.0, 24.686], [6.776, 1.929, 20.641], [5.558, 1.488, 19.094], [4.199, 8.753, 23.581], [2.83, 10.447, 20.861], [2.827, 8.753, 25.051], [10.33, 8.554, 19.885], [7.858, 6.762, 21.064], [6.85, 4.384, 19.138], [6.78, 3.5, 24.683], [3.457, 4.766, 16.627], [7.977, 10.687, 21.02], [7.997, 3.534, 20.898], [0.384, 1.752, 25.111], [1.937, 2.852, 18.641], [2.827, 5.25, 25.049], [9.447, 1.751, 23.583], [2.788, 9.34, 17.424], [5.636, 8.754, 25.111], [5.309, 3.5, 23.293], [9.084, 6.828, 19.475], [9.954, 1.55, 17.342], [3.905, 1.664, 21.424], [6.078, 4.536, 17.329], [2.786, 7.002, 23.095], [5.023, 2.769, 17.454], [5.311, 7.002, 23.296], [4.194, 1.75, 23.583], [0.386, 5.254, 25.108], [7.028, 1.073, 17.862], [8.035, 10.501, 23.1], [6.782, 10.501, 24.683], [9.445, 5.251, 23.584], [8.077, 8.751, 25.056], [8.275, 0.772, 16.398], [0.386, 8.748, 25.109], [2.639, 7.174, 20.918], [0.04, 5.325, 19.583], [8.192, 1.865, 14.768], [2.182, 5.529, 19.226], [9.606, 3.434, 19.478], [4.802, 8.879, 17.156], [8.034, 7.001, 23.1], [0.061, 7.0, 23.289], [5.635, 5.251, 25.108], [9.172, 1.792, 21.465], [6.681, 5.048, 21.461], [4.198, 5.251, 23.579], [5.633, 1.75, 25.109], [2.78, 3.496, 23.096], [2.826, 1.752, 25.059], [3.941, 5.469, 21.299], [8.031, 3.504, 23.099], [-0.027, 5.132, 17.502], [5.313, 10.502, 23.29], [9.79, 4.6, 15.786], [5.474, 5.335, 20.14], [2.828, 3.501, 20.707], [3.005, 2.833, 16.436], [0.27, 1.564, 19.155], [1.162, 4.212, 21.102], [1.409, 1.573, 20.856], [8.881, 6.88, 16.028], [4.56, 3.438, 19.852], [9.388, 10.43, 19.568], [6.826, 8.195, 16.143], [7.044, 8.225, 18.111], [4.007, 8.795, 21.421], [9.228, 5.197, 21.419], [3.157, 6.168, 17.854], [0.156, 7.936, 15.986], [6.372, 10.061, 20.04], [9.296, 4.356, 14.102], [1.235, 3.251, 15.718], [2.444, 9.084, 11.862], [7.836, 4.107, 16.527], [1.518, 10.413, 18.891], [6.69, 9.961, 15.504], [4.828, 5.879, 18.499], [2.989, 0.901, 16.669], [0.576, 6.293, 15.011], [1.346, 9.482, 15.902], [6.178, 6.376, 16.2], [0.345, 8.12, 18.052]]}, "run_times": ["melt and quench of 2 cells with the learned potential PET-MAD, 64 runs (173 atoms): 2,999 to 6,741 s each on 4 vCPUs (AMD EPYC, Intel Xeon).", "r²SCAN relaxation, 126 runs (173 atoms): 633 to 6,068 s each on 16 vCPUs (AMD EPYC, Intel Xeon).", "HSE06 single point, 4 runs (173 atoms): 687 to 966 s each on 16 vCPUs (AMD EPYC, Intel Xeon)."]}